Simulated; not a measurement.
{"formula": "Ir4Si5", "space_group": "P2_1/m", "property": "relaxed structure and formation energy", "method": {"name": "r²SCAN", "program": "our DFT code", "known_error": "On alloys and other crystals with few anions or none in our tests, it missed measured formation enthalpies by 0.05 eV per atom and volumes by 1.5% on average."}, "notes": ["A learned potential took the relaxation's first steps, and DFT finished it. No distortion of lower symmetry was looked for, except any that an order of spins or orbitals brings, so the crystal may be unstable against one.", "The values with spin–orbit coupling rest on a further run, with no atom moved. All the others leave it out. In our tests on six compounds, our DFT code and VASP differed by 0.01 eV per atom on average in the coupling's effect on the formation energy.", "The hull is built from a list of measured and predicted phases of these elements, in the same method. Most of those were relaxed by a learned potential and then loosely by DFT, which in a few left the potential's cell as it was.", "In our tests the cohesive energies of 22 transition metals missed by 0.4 eV per atom on average, and a compound carries its elements' errors in proportion.", "The states at the Fermi level are averaged over about 0.1 eV.", "A label such as Ir1 counts that element's sites, in the structure's order.", "The formation energy is relative to fcc Ir and diamond Si."], "structure": {"cell": {"a": 5.912, "b": 3.622, "c": 12.376, "beta": 100.15}, "sites": [["Ir", "2e", 0.1043, 0.25, 0.2733], ["Ir", "2e", 0.2178, 0.25, 0.0489], ["Ir", "2e", 0.2948, 0.25, 0.7305], ["Ir", "2e", 0.2995, 0.25, 0.5008], ["Si", "2e", 0.0298, 0.25, 0.8583], ["Si", "2e", 0.4677, 0.25, 0.2246], ["Si", "2e", 0.4944, 0.25, 0.922], ["Si", "2e", 0.6438, 0.25, 0.6372], ["Si", "2e", 0.8917, 0.25, 0.4256]], "relaxed_in": "r²SCAN", "before_relaxation": {"source": "a calculated one from the Materials Project", "space_group": "P2_1/m", "cell": {"a": 5.943, "b": 3.653, "c": 12.451, "beta": 100.03}, "sites": [["Ir", "2e", 0.1075, 0.25, 0.2737], ["Ir", "2e", 0.2188, 0.25, 0.0493], ["Ir", "2e", 0.2898, 0.25, 0.7312], ["Ir", "2e", 0.3002, 0.25, 0.5015], ["Si", "2e", 0.0217, 0.25, 0.859], ["Si", "2e", 0.4722, 0.25, 0.2246], ["Si", "2e", 0.4913, 0.25, 0.9216], ["Si", "2e", 0.6428, 0.25, 0.6371], ["Si", "2e", 0.8905, 0.25, 0.4242]]}}, "values": {"formation_energy_eV_per_atom": -0.716, "energy_above_hull_meV_per_atom": 0, "cohesive_energy_eV_per_atom": 6.48, "band_gap_eV": 0.0, "states_at_fermi_level_per_eV_per_atom": 0.14, "unenhanced_sommerfeld_coefficient_mJ_per_K2_per_mol_of_atoms": 0.32, "density_g_per_cm3": 11.58, "volume_Å3_per_atom": 14.49, "magnetic_order": "none", "formation_energy_with_spin_orbit_eV_per_atom": -0.695, "band_gap_with_spin_orbit_eV": 0.0, "states_at_fermi_level_with_spin_orbit_per_eV_per_atom": 0.14, "dimensions_of_bonding": 3, "is_polar": false, "nearest_neighbours_Å": {"Ir–Si": 2.3}, "neighbours": {"Ir1 and Ir4": "6 Si at 2.33 to 2.55 Å and 4 Ir at 2.85 to 2.99 Å", "Ir2": "7 Si at 2.40 to 2.71 Å and 1 Ir at 2.97 Å", "Ir3": "7 Si at 2.30 to 2.73 Å and 3 Ir (1 at 2.85 and 2 at 2.97 Å)", "Si1": "6 Ir at 2.41 to 2.71 Å and 1 Si at 2.72 Å", "Si2": "4 Ir (2 at 2.30, 1 at 2.33 and 1 at 2.40 Å) and 4 Si (2 at 2.60 and 2 at 2.65 Å)", "Si3": "4 Ir (1 at 2.45, 1 at 2.46 and 2 at 2.47 Å) and 5 Si (2 at 2.60, 2 at 2.64 and 1 at 2.72 Å)", "Si4 and Si5": "6 Ir at 2.40 to 2.73 Å and 2 Si at 2.65 to 2.74 Å"}, "lowest_mixture_of_other_formulas": [{"formula": "Ir3Si4", "space_group": "Pnma", "share_of_atoms": 0.778, "formation_energy_eV_per_atom": -0.707, "structure_is_from": "the Materials Project"}, {"formula": "IrSi", "space_group": "Pnma", "share_of_atoms": 0.222, "formation_energy_eV_per_atom": -0.731, "structure_is_from": "the Materials Project"}], "energy_above_that_mixture_meV_per_atom": -4}, "notes_on_the_results": {"notes": ["Learned potentials relaxed some other structures of this formula and put them higher, and DFT didn't calculate them, so one may still be lower. The nearest is in space group P-4c2, and is estimated to lie about 50 meV per atom higher.", "The relaxed crystal is itself among the listed phases, one from the Materials Project, and the Materials Project or the COD lists a sample in its space group.", "No lower state came from starting with parallel spins."]}, "run_times": {"relaxation_and_ground_state": ["Our DFT code, r²SCAN single point, 2 runs (18 atoms): 12 s (120 k-points, light settings) and 25 s (40 k-points, spin-polarised) on 4 vCPUs (AMD EPYC).", "Our DFT code, r²SCAN single point, 3 runs (18 atoms): from 9 s (336 k-points) to 16 s (120 k-points, spin-polarised, light settings) on 16 vCPUs (AMD EPYC), summing to 37 s.", "Our DFT code, r²SCAN relaxation (18 atoms, 144 k-points, 6 steps): 55 s on 16 vCPUs (Intel Xeon).", "Our DFT code, r²SCAN single point with band energies (18 atoms, 168 k-points, bands at 258 k-points): 18 s on 16 vCPUs (AMD EPYC).", "Our DFT code, r²SCAN single point with density of states (18 atoms, 80 k-points, 640-point k-mesh for the density of states): 12 s on 16 vCPUs (AMD EPYC).", "Our DFT code, r²SCAN+SOC single point with density of states (18 atoms, 80 k-points, 640-point k-mesh for the density of states): 3.7 min on 16 vCPUs (AMD EPYC).", "Together these used 94 vCPU-minutes."]}}